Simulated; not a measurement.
{"step": "CH3C(CH3)CH3* → CH3C(CH2)CH3* + H*", "covered_by": "N*, 9 in the cell, or 7.2 a nm²", "face": "tetragonal WSi₂(112)", "about": "Part of a network of reactions for the thermal atomic layer deposition of WSi2 on itself. The slab was cut from the crystal at rev-vdW-DF2's lattice (a = 3.226, c = 7.858 Å), and is 8.4 Å thick, with its lowest 57% of atoms held and Si outermost. In rev-vdW-DF2 it had the lowest surface energy of 19 endings of 9 low-index faces that aren't polar, each in its smallest cell, at chemical potentials midway between those of the film's equilibria with its two neighbouring solids. In rev-vdW-DF2's tests of this slab with Cl, CO and an adatom, a finer k-mesh than the energies' moved an energy of adsorption by up to 0.005 eV (0.3%), a wider cell (where the site was the same) by 0.04 eV (2.4%), and more held layers by 0.09 eV (5.5%), where the percentages are of those energies' mean size. Its outer atoms shift off their symmetric places, in patterns that lie within 0.02 eV a cell of one another. The film is taken to be this form of the crystal, though it may grow in another, or be amorphous.", "method": "Plane-wave PAW DFT in our DFT code. rev-vdW-DF2 made the structures and vibrations, from starts that learned potentials proposed, and r²SCAN+rVV10, optB88-vdW and RPBE are single points on those structures. optB88-vdW is close kin to rev-vdW-DF2, so their agreement shows little. RPBE has no dispersion, so it binds large fragments too weakly, to the slab and to each other. A star marks what is adsorbed. Energies are electronic, with no zero-point energy unless they say so. PET-MAD ran with D3 dispersion. The slab is W24Si60, with its lowest 48 atoms held, in a cell of 1.24 nm² by 25 Å, with a dipole correction. Its k-mesh is 2×2 shifted for structures and 3×3 for energies, which are extrapolated from a Gaussian smearing of 0.2 eV. Each energy had a search for lower electronic states. rev-vdW-DF2's also tested for a magnet, and the other methods have spin only where it found one. In a bond or a structure the slab's atoms are marked (s) and the layer's (l), and z is from the slab's highest atom under the layer alone. Atoms count as bonded within 1.22 times the sum of their covalent radii plus 0.1 Å, and hollows of different stacking aren't told apart. Wavenumbers are with the slab held still, so by the reduced mass the stretch of a bond to one of its atoms is too low, by up to about half where that atom is much the lighter. The layer is held still too, so the stretch of a heavy atom's bond to one of its light atoms can be several times too low. The layer's copies are spectators, and whatever the equation names is added to them. Every structure has that same count, which stay whole on the slab but are arranged anew, and its energy is taken against the layer alone, as its own search arranged it, which needn't be the lowest way. What is added can squeeze the spectators into the rest of a small cell, which can cost more than on a wide face at this coverage. Only a metal atom that is added, bare or in a complex, may bond to spectators, and not if one of its ligands is their like. Any other bond to one counts as another species, and so as another step. Whether such a layer would form, or last at a process's temperature, isn't tested here. Each reactant and product is at its lowest found, in a cell of its own with the whole layer.", "the_layer_alone_in_rev-vdW-DF2": {"copies_by_their_bonds": {"N to 2 Si and 1 W": 7, "N to 3 Si": 2}, "it_rebuilds_the_face": "It moves atoms of the slab by up to about 1.2 Å."}, "search": "The learned potential PET-MAD began 18 scans and 40 guesses with the bonds half made, tried tops in 112 further arrangements of the spectators, and refined the lowest. DFT tried 3 of its lowest paths, and a lower one may exist. Moves between sites, of the spectators too, are taken to be faster than the step.", "known_errors": ["Against 15 barriers of small molecules on Ru, Rh, Ir and NiAl, derived from measurements (three are those of functionals that match molecular beams, one of them RPBE), the mean absolute error was 0.41 eV (46% of the mean size) in rev-vdW-DF2, 0.50 (55%) in r²SCAN+rVV10, 0.35 (39%) in optB88-vdW and 0.16 (18%) in RPBE. On average rev-vdW-DF2 put the 7 from the gas 0.56 eV (77%) too low, the 5 splittings on the surface 0.29 eV (31%) too low and the 3 recombinations 0.28 eV (22%) too high. In rev-vdW-DF2, 29 differences between them of over 0.2 eV (0.87 on average) were 58% off, and 86% had the right sign. So rev-vdW-DF2 missed our pass mark (0.2 eV and 25%, with differences under 50% off and 85% right in sign). RPBE met it. Trends between faces are barely tested. No measured case had a halogen, a precursor or a large ligand, or was on Mo or a silicide.", "That check is of clean faces. Among spectators only two values were checked, water's binding among O on Ru and CO's barrier to burning among O on Rh (with 0.44 of a layer, against the measured 0.5), and the mean absolute error was 0.18 eV (20% of the mean size) in rev-vdW-DF2, 0.33 (37%) in r²SCAN+rVV10, 0.18 (21%) in optB88-vdW and 0.27 (30%) in RPBE. These are too few for a pass.", "A lower arrangement may exist. A fragment that is no step's reactant has seldom had such a start.", "Of 161 random states and tops on covered faces, a search twice as long from another seed found one lower by over 0.1 eV for 29 (18%), by 1.12 eV at most, and only a higher one for 25. It found one for 1 of the 2 that had none.", "In 14 random cases with no spin in the narrower cells, VASP's r²SCAN+rVV10 gave the saddles' heights over their two ends within 0.008 eV of this program's on average (1.0% of their mean size), and 0.04 eV at worst."], "outcome": "The top is a saddle that was converged on DFT's forces, with a negative curvature along its mode. DFT relaxations from its two sides gave the structures before and after it. Those could stop at 0.05 eV/Å, so either may be a shelf and no true minimum.", "top_above_the_reactants_eV": {"covered": {"rev-vdW-DF2": 1.69, "r²SCAN+rVV10": 1.86, "optB88-vdW": 1.65, "RPBE": 1.74, "range": "0.21 eV, 12% of their mean size (0.21 eV without RPBE)"}, "clean": {"rev-vdW-DF2": 1.76, "r²SCAN+rVV10": 1.85, "optB88-vdW": 1.87, "RPBE": 1.98}}, "top_above_the_products_eV": {"covered": {"rev-vdW-DF2": 1.38, "r²SCAN+rVV10": 1.5, "optB88-vdW": 1.42, "RPBE": 1.27, "range": "0.23 eV, 17% of their mean size (0.12 eV without RPBE)"}, "clean": {"rev-vdW-DF2": 1.51, "r²SCAN+rVV10": 1.68, "optB88-vdW": 1.59, "RPBE": 1.65}}, "reaction_energy_eV": {"covered": {"rev-vdW-DF2": 0.32, "r²SCAN+rVV10": 0.36, "optB88-vdW": 0.23, "RPBE": 0.47, "range": "0.24 eV, 70% of their mean size (0.13 eV without RPBE)", "signs": "agree"}, "clean": {"rev-vdW-DF2": 0.25, "r²SCAN+rVV10": 0.17, "optB88-vdW": 0.28, "RPBE": 0.34}}, "rise_of_the_top_from_the_clean_face_eV": {"rev-vdW-DF2": -0.08, "r²SCAN+rVV10": -0.02, "optB88-vdW": -0.27, "RPBE": -0.22, "range": "0.25 eV, 169% of their mean size (0.25 eV without RPBE)", "signs": "too near zero to tell"}, "rates": {"about": "By transition-state theory, at kT/h over the highest in free energy of the top and the two sides, with no tunnelling, diffusion or count of equivalent paths. Where two fragments meet, a constant is per site, and is to be multiplied by both coverages. The adsorbate's atoms vibrate harmonically on a rigid slab, with imaginary modes and those under 50 cm⁻¹ raised to that, which understates the entropy of what is loosely bound. They leave out the layer's own vibrations and the entropy of its arrangements.", "°C": [200, 300, 400], "forward": {"rev-vdW-DF2_zero_point_change_to_the_top_eV": -0.13, "rev-vdW-DF2_prefactor_over_the_top_at_300_°C_per_s": "7.1e+12", "log10_rate_constant_per_s": {"rev-vdW-DF2": [-3.8, -0.9, 1.2], "r²SCAN+rVV10": [-5.6, -2.3, 0.0], "optB88-vdW": [-3.3, -0.5, 1.6], "RPBE": [-4.3, -1.3, 0.9], "range": [2.3, 1.8, 1.6], "range_without_RPBE": [2.3, 1.8, 1.6]}}, "backward": {"rev-vdW-DF2_zero_point_change_to_the_top_eV": -0.04, "rev-vdW-DF2_prefactor_over_the_top_at_300_°C_per_s": "5.4e+13", "log10_rate_constant_per_s": {"rev-vdW-DF2": [-0.6, 2.0, 3.8], "r²SCAN+rVV10": [-1.9, 0.9, 2.9], "optB88-vdW": [-1.0, 1.7, 3.5], "RPBE": [0.6, 2.9, 4.6], "range": [2.5, 2.0, 1.7], "range_without_RPBE": [1.3, 1.1, 0.9]}}}, "in_rev-vdW-DF2": {"apart": {"CH3C(CH3)CH3*": "C to 1 Si", "CH3C(CH2)CH3*": "C to 1 Si (×2)", "H*": "H to 1 Si"}, "along_the_path": {"before": {"eV_against_the_top_on_the_structures_mesh": -1.58, "parting_C6–H9_Å": 1.1, "bonded": "C to 1 Si"}, "top": {"eV_against_the_top_on_the_structures_mesh": 0.0, "parting_C6–H9_Å": 1.88, "bonded": "C to 1 Si; H to 1 Si"}, "after": {"eV_against_the_top_on_the_structures_mesh": -0.57, "parting_C6–H9_Å": 2.61, "bonded": "C to 1 Si; H to 1 Si"}}, "at_the_top": {"bonds_to_the_slab_Å": {"C5–Si(s)": [2.42], "H9–Si(s)": [1.53]}, "own_bonds_Å": {"C1–C5": 1.52, "C5–C6": 1.38, "C5–C10": 1.52}, "bader_charge_e": -0.49, "bader_charges_e": {"C1": 0.0, "C5": -0.13, "C6": -0.04, "C10": 0.01}, "work_function_eV": {"the_layer_alone": 4.98, "with_it": 4.39}, "wavenumbers_cm-1": "230i 59 77 103 181 223 238 247 338 389 404 502 711 769 817 916 928 961 1002 1033 1042 1235 1344 1346 1361 1419 1432 1442 1455 1499 1809 2919 2924 2981 2982 3014 3016 3038 3131", "to_the_nearest_spectators_Å": ["H13–N(l) 2.34", "H9–N(l) 2.69", "H2–N(l) 2.75"], "structure_Å": "C1 0.00 0.00 2.49; H2 0.79 0.67 2.10; H3 0.09 -0.98 2.00; H4 0.18 -0.16 3.56; C5 -1.39 0.59 2.31; C6 -1.57 1.95 2.53; H7 -0.71 2.60 2.69; H8 -2.55 2.35 2.77; H9 -1.78 3.06 1.03; C10 -2.55 -0.33 2.61; H11 -3.52 0.14 2.40; H12 -2.53 -0.59 3.69; H13 -2.48 -1.27 2.04; Si(s) -1.31 0.43 -0.11; Si(s) -1.29 3.75 -0.24; N(l) -1.48 -1.29 -0.08; N(l) -0.04 4.95 0.24; N(l) 1.55 2.39 0.09"}}, "doubts": ["Some of these results are doubtful; see the notes after them."], "notes_on_the_results": {"doubts": ["CH3C(CH3)CH3*, with the layer, moves an atom of the slab by about 1.38 Å, so it doesn't simply lie on the face as that was cut.", "CH3C(CH2)CH3*, with the layer, moves an atom of the slab by about 1.34 Å, so it doesn't simply lie on the face as that was cut.", "H*, with the layer, moves an atom of the slab by about 1.38 Å, so it doesn't simply lie on the face as that was cut.", "The top, with the layer, moves an atom of the slab by about 1.2 Å, so it doesn't simply lie on the face as that was cut."]}, "run_times": ["a search for a fragment's layers with the learned potential PET-MAD (102 atoms): 2,433 s on 16 vCPUs (AMD EPYC).", "anneals by molecular dynamics, and relaxations with a learned potential, and not DFT (93 atoms): 105 s on one shared H100.", "relaxations with a learned potential, and not DFT (93 atoms): 2 s on one shared H100.", "rev-vdW-DF2 relaxation of a slab in our DFT code, 5 runs (93 atoms): 72 to 132 s each on 16 vCPUs (AMD EPYC, Intel Xeon).", "rev-vdW-DF2 single point on a slab in our DFT code, with a search for lower electronic states, 4 runs (93 to 106 atoms): 45 to 366 s each on 16 vCPUs (AMD EPYC, Intel Xeon).", "a search for a fragment's poses with the learned potential PET-MAD (97 atoms): 612 s on 16 vCPUs (AMD EPYC).", "a search for a step's saddles with the learned potential PET-MAD, 2 runs (97 to 106 atoms): 672 to 1,821 s each on 16 vCPUs (AMD EPYC).", "a search for a fragment's poses among spectators with the learned potential PET-MAD (106 atoms): 661 s on 16 vCPUs (AMD EPYC).", "rev-vdW-DF2 search for a saddle and its ends in our DFT code, with the learned potential PET-MAD choosing the steps (106 atoms): 704 s on 16 vCPUs (AMD EPYC).", "r²SCAN+rVV10 single point on a slab in our DFT code, with a search for lower electronic states, 2 runs (93 to 106 atoms): 95 to 248 s each on 16 vCPUs (AMD EPYC, Intel Xeon).", "optB88-vdW single point on a slab in our DFT code, with a search for lower electronic states, 2 runs (93 to 106 atoms): 117 to 130 s each on 16 vCPUs (Intel Xeon).", "RPBE single point on a slab in our DFT code, with a search for lower electronic states, 2 runs (93 to 106 atoms): 30 to 40 s each on 16 vCPUs (AMD EPYC).", "rev-vdW-DF2 force constants of an adsorbate by finite differences in our DFT code, 3 runs (106 atoms): 322 to 415 s each on 16 vCPUs (AMD EPYC, Intel Xeon)."]}